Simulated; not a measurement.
{"formula": "NaAuSn", "space_group": "Pnma", "property": "plasma frequency and Fermi velocity", "method": {"name": "r²SCAN", "program": "The DFT code and BoltzTraP2 26.3.1", "known_error": "In our tests on 28 metals, its plasma frequencies missed the measured ones by 13% in the median and were mostly too high, most of all in the magnets Fe and FeSn, at 1.7 and 2.6 times the measured."}, "notes": ["BoltzTraP2 interpolated the bands from 140 irreducible k-points. The sums over the Fermi surface are at 300 K, without spin–orbit coupling. The plasma frequency is Drude's, unscreened. All electrons are taken to have one mean free path λ, which isn't calculated. Correlations that make electrons heavier are left out."], "caution": "The crystal's structure or ground state is in some doubt; see the notes after the results.", "values": {"plasma_frequency_eV": 4.04, "rms_fermi_velocity_1e5_m_per_s": 8.06, "resistivity_times_mean_free_path_1e-16_ohm_m2": 25.4, "lowest_plasma_frequency_eV": 3.16, "highest_plasma_frequency_eV": 4.49, "resistivity_times_mean_free_path_along_best_axis_1e-16_ohm_m2": 20.5, "resistivity_times_mean_free_path_along_worst_axis_1e-16_ohm_m2": 39.8}, "structure": {"cell": {"a": 7.513, "b": 4.601, "c": 8.099}, "sites": [["Na", "4c", 0.0155, 0.25, 0.1741], ["Au", "4c", 0.2939, 0.25, 0.8779], ["Sn", "4c", 0.1627, 0.25, 0.5639]], "relaxed_in": "r²SCAN", "starting_structure": "a measured one from the Crystallography Open Database"}, "ground_state": {"method": "r²SCAN", "program": "dft", "energy_above_hull_meV_per_atom": 0, "magnetic_order": "none"}, "notes_on_the_results": {"notes": ["The plasma frequency is 4.49 eV along b, 4.34 along c and 3.16 along a, with a root mean square of 4.04. On their own k-mesh, these sums have 0.22 states per eV and atom at the Fermi level.", "The resistivity times λ is 20.5 × 10⁻¹⁶ Ω m² along b, 22.7 along c and 39.8 along a, with a harmonic mean of 25.4.", "The remaining notes are on the crystal's structure and ground state.", "Learned potentials relaxed some other structures of this formula and put them higher, and DFT didn't calculate them, so one may still be lower."]}, "run_times": {"this_property": ["r²SCAN single point with band energies, 3 runs (12 atoms, 168 k-points): from 17 s (bands at 60 k-points) to 24 s (bands at 320 k-points) on 16 vCPUs (AMD EPYC), summing to 60 s.", "BoltzTraP2, band interpolation and Boltzmann transport, 2 runs (12 atoms, 7 bands): 6 s (60 irreducible k-points) and 7 s (140 irreducible k-points) on 4 vCPUs (AMD EPYC).", "Together these used 17 vCPU-minutes."]}}